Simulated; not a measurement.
{"material": "amorphous Ga₀.₉Si₀.₁O₁.₅₅ on 4H-SiC", "family": "amorphous insulators on GaN and silicon carbide", "design": {"channel": "4H-SiC", "host": "Ga", "guest": "Si", "share": 0.1, "nitrogen": 0}, "what": "one cell of amorphous Ga₀.₉Si₀.₁O₁.₅₅", "formula": "Ga44O76Si5", "method": "Quenched from the melt with the learned potential PET-MAD, which also gave the vibrations, and relaxed with its cell in r²SCAN (our DFT code). The gap with vibrations is from one snapshot, so its difference from the gap at rest is noisy. A gap is at Γ. It passes over one filled level for every 20 anions, and up to as many empty ones that are spread over fewer than ten atoms. The optical permittivity is from r²SCAN in VASP.", "check_against_measurements": {"summary": "Barriers for holes were compared with 18 photoemission values from three groups, mostly of simple oxides on GaN. A change of insulator within one group's values was 0.63 eV off, against 1.03 eV for predicting no change, but among the metal oxides alone it was hardly better than predicting no change. Barriers for electrons failed the same check (1.6 eV off, no better than no change), and oxynitrides, the interface's own dipole and the other properties are unchecked.", "properties": {"barrier for holes": {"bar": "missed, with an error in a change of 0.63 eV, where 0.5 was allowed and predicting no change gives 1.03", "least_change_taken_as_resolved": "0.65 eV"}}, "failed": {"barrier for electrons": "an error in a change of 1.63 eV, against a bar of 0.50 and 1.60 for predicting no change"}}, "known_limit": "Against 12 measured cases on GaN and SiC, ten of this method's conduction edges were within about 0.8 eV, as often high as low. MgO's was about 3 eV too low, and that of an oxide of Al and Ti 1.5 eV too high. So a change in the barrier for electrons between insulators was no better than predicting none.", "caveats": ["By our own rule, a cell is partly crystallised if its cations' strongest Bragg peak is over half a perfect crystal's. Glassy ones have 0.15 to 0.4 of it, and some lie between.", "The hybrid's gaps of these glasses can miss those of real films by about 2 eV either way. Silica's is 9.9 eV against a measured 8.9 (Afanas'ev and Stesmans, 2000), and MgO's barriers on GaN are 2.3 eV for holes and 0.1 for electrons, against a measured 1.2 and 2.8 (Supardan and colleagues, 2019)."], "quench_ps": 14.4, "partly_crystallised": false, "density_g_cm3": 4.234, "optical_permittivity_zz": 2.952, "gap_ev": {"r2scan": 2.744, "hse06": 3.899, "dielectric_dependent_pbe0": 5.545, "dielectric_dependent_pbe0_with_vibrations": 5.358}, "cations": {"Ga": {"anions_around": 4.386, "median_bond_angstrom": 1.879}, "Si": {"anions_around": 4.0, "median_bond_angstrom": 1.632}}, "largest_force_left_ev_angstrom": 0.031, "structure_from_learned_potential": {"lattice_angstrom": [[12.035, 0.0, 0.0], [0.0, 12.035, 0.0], [0.0, 0.0, 12.035]], "sites_fractional": [["O", 0.4875, 0.5756, 0.1051], ["O", 0.2672, 0.7422, 0.7067], ["Si", 0.5924, 0.2364, 0.258], ["O", 0.9333, 0.0677, 0.1302], ["Ga", 0.5701, 0.0805, 0.451], ["O", 0.9215, 0.4176, 0.2712], ["O", 0.8435, 0.0777, 0.3139], ["Ga", 0.8103, 0.1526, 0.1687], ["Ga", 0.9602, 0.3813, 0.834], ["O", 0.2989, 0.3367, 0.3965], ["O", 0.4077, 0.761, 0.3133], ["O", 0.9603, 0.7247, 0.0295], ["Ga", 0.9657, 0.4633, 0.5853], ["Ga", 0.5087, 0.8753, 0.3028], ["O", 0.7496, 0.7253, 0.6182], ["Ga", 0.0823, 0.167, 0.8608], ["O", 0.2803, 0.5828, 0.0425], ["Si", 0.3783, 0.5034, 0.0813], ["O", 0.5784, 0.8055, 0.8084], ["Ga", 0.3489, 0.0403, 0.4695], ["O", 0.4386, 0.7392, 0.5465], ["O", 0.826, 0.5221, 0.0636], ["O", 0.8578, 0.8319, 0.2707], ["Ga", 0.3118, 0.4778, 0.3281], ["O", 0.5862, 0.5504, 0.6901], ["O", 0.8066, 0.4067, 0.855], ["Ga", 0.9779, 0.195, 0.6246], ["O", 0.981, 0.3455, 0.6804], ["O", 0.5702, 0.1149, 0.3048], ["O", 0.2046, 0.7982, 0.4508], ["O", 0.9219, 0.0552, 0.5664], ["Ga", 0.2262, 0.226, 0.3094], ["Ga", 0.04, 0.572, 0.3482], ["O", 0.2595, 0.2063, 0.1694], ["O", 0.9749, 0.1202, 0.7614], ["O", 0.3982, 0.6217, 0.8466], ["Ga", 0.4716, 0.8983, 0.8867], ["Ga", 0.3699, 0.2738, 0.1006], ["O", 0.8186, 0.696, 0.8394], ["O", 0.6908, 0.0917, 0.5297], ["Ga", 0.7369, 0.3176, 0.9596], ["O", 0.5581, 0.9938, 0.9647], ["Ga", 0.8895, 0.8187, 0.9194], ["O", 0.0129, 0.6408, 0.2141], ["O", 0.2975, 0.9647, 0.59], ["O", 0.0367, 0.7376, 0.8087], ["Ga", 0.7264, 0.7923, 0.7558], ["O", 0.4965, 0.4023, 0.5565], ["Ga", 0.3092, 0.8042, 0.5751], ["O", 0.7251, 0.2618, 0.2537], ["Ga", 0.5829, 0.4767, 0.3461], ["O", 0.6518, 0.6143, 0.9457], ["Ga", 0.049, 0.8227, 0.4623], ["Ga", 0.8044, 0.5598, 0.9087], ["O", 0.1894, 0.8014, 0.9772], ["O", 0.4713, 0.3838, 0.7734], ["O", 0.0599, 0.9046, 0.1636], ["O", 0.4014, 0.1672, 0.9849], ["O", 0.124, 0.1414, 0.5729], ["O", 0.9646, 0.8313, 0.59], ["O", 0.1066, 0.9393, 0.723], ["Ga", 0.6725, 0.9444, 0.0574], ["Ga", 0.2597, 0.7297, 0.3198], ["O", 0.9773, 0.5319, 0.8568], ["O", 0.4419, 0.1584, 0.5091], ["O", 0.6289, 0.4164, 0.0079], ["Ga", 0.8215, 0.1101, 0.461], ["Ga", 0.5217, 0.3667, 0.9095], ["O", 0.8972, 0.25, 0.4903], ["O", 0.3419, 0.9598, 0.8449], ["O", 0.0051, 0.9249, 0.9218], ["Ga", 0.9706, 0.3248, 0.378], ["Si", 0.478, 0.4694, 0.6717], ["O", 0.1868, 0.5673, 0.7947], ["Ga", 0.2963, 0.0876, 0.9111], ["Ga", 0.8035, 0.3992, 0.179], ["Ga", 0.311, 0.7303, 0.0363], ["O", 0.6697, 0.4696, 0.223], ["O", 0.2033, 0.5833, 0.345], ["O", 0.5228, 0.2444, 0.1407], ["O", 0.8302, 0.2841, 0.0744], ["Si", 0.3052, 0.6184, 0.75], ["O", 0.3593, 0.5361, 0.6567], ["O", 0.609, 0.8908, 0.189], ["Ga", 0.5034, 0.6826, 0.4256], ["Ga", 0.9363, 0.959, 0.253], ["O", 0.6286, 0.5798, 0.448], ["Ga", 0.4326, 0.3036, 0.4692], ["Ga", 0.0922, 0.085, 0.4333], ["O", 0.4478, 0.7822, 0.989], ["O", 0.3387, 0.4252, 0.1873], ["O", 0.7285, 0.6724, 0.1727], ["Ga", 0.5289, 0.6797, 0.8922], ["O", 0.7791, 0.8568, 0.0162], ["O", 0.0444, 0.2969, 0.9182], ["O", 0.1518, 0.0849, 0.976], ["O", 0.2302, 0.7564, 0.1746], ["O", 0.2244, 0.1521, 0.786], ["O", 0.8342, 0.5374, 0.5636], ["O", 0.0749, 0.2155, 0.3454], ["O", 0.2407, 0.0855, 0.3782], ["Ga", 0.1277, 0.8514, 0.8481], ["Ga", 0.715, 0.7944, 0.2607], ["Ga", 0.0436, 0.0023, 0.0473], ["O", 0.6158, 0.2348, 0.9051], ["Ga", 0.1999, 0.0492, 0.6762], ["O", 0.5386, 0.3258, 0.35], ["O", 0.0195, 0.5943, 0.6515], ["O", 0.6143, 0.7866, 0.3757], ["O", 0.6914, 0.0944, 0.0894], ["O", 0.4441, 0.5443, 0.3606], ["O", 0.0333, 0.9549, 0.3843], ["O", 0.9833, 0.6839, 0.4402], ["Ga", 0.8775, 0.6547, 0.1377], ["Ga", 0.689, 0.5848, 0.5868], ["O", 0.0374, 0.4481, 0.4498], ["O", 0.8321, 0.9021, 0.778], ["Ga", 0.5582, 0.1412, 0.0128], ["Ga", 0.9459, 0.9591, 0.6906], ["Ga", 0.9024, 0.6885, 0.5812], ["Ga", 0.6407, 0.5575, 0.0926], ["Si", 0.0593, 0.6103, 0.7828], ["Ga", 0.087, 0.7613, 0.1117], ["O", 0.4705, 0.9627, 0.4218], ["O", 0.3961, 0.3925, 0.9989]]}, "structure_after_r2scan": {"lattice_angstrom": [[11.663, 0.005, -0.009], [0.005, 12.23, -0.078], [-0.009, -0.078, 12.164]], "sites_fractional": [["O", 0.48, 0.5738, 0.1041], ["O", 0.271, 0.7434, 0.7065], ["Si", 0.5934, 0.2398, 0.2601], ["O", 0.9324, 0.0677, 0.1294], ["Ga", 0.5713, 0.0818, 0.4479], ["O", 0.9257, 0.4217, 0.2778], ["O", 0.8471, 0.0818, 0.3142], ["Ga", 0.8115, 0.1556, 0.1699], ["Ga", 0.9629, 0.3872, 0.8315], ["O", 0.2965, 0.3345, 0.3942], ["O", 0.4092, 0.7559, 0.3149], ["O", 0.9591, 0.7247, 0.028], ["Ga", 0.9728, 0.4671, 0.5886], ["Ga", 0.5089, 0.8709, 0.3059], ["O", 0.7474, 0.7225, 0.617], ["Ga", 0.0797, 0.1695, 0.8588], ["O", 0.2701, 0.5795, 0.0379], ["Si", 0.3685, 0.5003, 0.0794], ["O", 0.5761, 0.8058, 0.8081], ["Ga", 0.3467, 0.0388, 0.4705], ["O", 0.4436, 0.7391, 0.5458], ["O", 0.8299, 0.5185, 0.0615], ["O", 0.8619, 0.8376, 0.271], ["Ga", 0.3084, 0.4732, 0.3275], ["O", 0.5895, 0.5439, 0.6933], ["O", 0.8054, 0.4092, 0.8555], ["Ga", 0.9839, 0.2007, 0.6254], ["O", 0.989, 0.3507, 0.6809], ["O", 0.5708, 0.1205, 0.3054], ["O", 0.2038, 0.7923, 0.4499], ["O", 0.9379, 0.0565, 0.5553], ["Ga", 0.2215, 0.2197, 0.3132], ["Ga", 0.0317, 0.5661, 0.3446], ["O", 0.255, 0.2051, 0.1736], ["O", 0.9727, 0.123, 0.7556], ["O", 0.4015, 0.6222, 0.8465], ["Ga", 0.4676, 0.895, 0.8906], ["Ga", 0.3652, 0.2752, 0.1042], ["O", 0.8164, 0.6977, 0.837], ["O", 0.6941, 0.0879, 0.5293], ["Ga", 0.7379, 0.3223, 0.9608], ["O", 0.5519, 0.9947, 0.9672], ["Ga", 0.8909, 0.818, 0.9169], ["O", 0.0119, 0.6401, 0.2142], ["O", 0.3001, 0.962, 0.5901], ["O", 0.0385, 0.743, 0.8103], ["Ga", 0.7267, 0.7933, 0.7514], ["O", 0.4956, 0.3981, 0.5599], ["Ga", 0.3096, 0.8028, 0.5738], ["O", 0.7305, 0.265, 0.2562], ["Ga", 0.5849, 0.4762, 0.3463], ["O", 0.6545, 0.6128, 0.9496], ["Ga", 0.0433, 0.8202, 0.4529], ["Ga", 0.8058, 0.5622, 0.9067], ["O", 0.1924, 0.7992, 0.9783], ["O", 0.4659, 0.3835, 0.7745], ["O", 0.0641, 0.9077, 0.159], ["O", 0.3985, 0.168, 0.9892], ["O", 0.1345, 0.1456, 0.5766], ["O", 0.9639, 0.8319, 0.5836], ["O", 0.1083, 0.9412, 0.7243], ["Ga", 0.6691, 0.9458, 0.0607], ["Ga", 0.2574, 0.7223, 0.3194], ["O", 0.9753, 0.5372, 0.854], ["O", 0.4406, 0.1585, 0.5073], ["O", 0.6245, 0.418, 0.0073], ["Ga", 0.8252, 0.1131, 0.4597], ["Ga", 0.5158, 0.3643, 0.9095], ["O", 0.8937, 0.2532, 0.4974], ["O", 0.3296, 0.9531, 0.8528], ["O", 0.0076, 0.9243, 0.9216], ["Ga", 0.969, 0.3272, 0.3856], ["Si", 0.4772, 0.4659, 0.6736], ["O", 0.1878, 0.5714, 0.7956], ["Ga", 0.2945, 0.0864, 0.9143], ["Ga", 0.809, 0.4013, 0.178], ["Ga", 0.313, 0.7227, 0.0381], ["O", 0.6709, 0.47, 0.2219], ["O", 0.1991, 0.5795, 0.3432], ["O", 0.5225, 0.2489, 0.1442], ["O", 0.8311, 0.2857, 0.0759], ["Si", 0.308, 0.6213, 0.7491], ["O", 0.359, 0.5373, 0.6564], ["O", 0.6078, 0.8896, 0.1902], ["Ga", 0.5068, 0.6812, 0.4244], ["Ga", 0.9404, 0.963, 0.2518], ["O", 0.6316, 0.578, 0.4483], ["Ga", 0.4316, 0.302, 0.47], ["Ga", 0.0843, 0.0822, 0.4427], ["O", 0.4509, 0.7803, 0.9909], ["O", 0.3303, 0.4247, 0.1854], ["O", 0.7276, 0.6714, 0.1702], ["Ga", 0.534, 0.6823, 0.8928], ["O", 0.7742, 0.8593, 0.0084], ["O", 0.0438, 0.2996, 0.9143], ["O", 0.1469, 0.092, 0.9763], ["O", 0.232, 0.7513, 0.1754], ["O", 0.2282, 0.1502, 0.7887], ["O", 0.836, 0.535, 0.5643], ["O", 0.0676, 0.2121, 0.354], ["O", 0.2365, 0.0829, 0.3797], ["Ga", 0.137, 0.8547, 0.8485], ["Ga", 0.7183, 0.7931, 0.2569], ["Ga", 0.0432, 0.003, 0.0453], ["O", 0.6149, 0.2362, 0.9087], ["Ga", 0.2039, 0.0495, 0.678], ["O", 0.5408, 0.3278, 0.3533], ["O", 0.0219, 0.6004, 0.6522], ["O", 0.6198, 0.7839, 0.3745], ["O", 0.6891, 0.0941, 0.0931], ["O", 0.4426, 0.5428, 0.3595], ["O", 0.0385, 0.9518, 0.3803], ["O", 0.978, 0.6805, 0.4371], ["Ga", 0.8795, 0.6491, 0.1332], ["Ga", 0.6885, 0.5818, 0.588], ["O", 0.0408, 0.4483, 0.4534], ["O", 0.8333, 0.9029, 0.7709], ["Ga", 0.5581, 0.1424, 0.0139], ["Ga", 0.9485, 0.9573, 0.683], ["Ga", 0.9028, 0.6885, 0.5775], ["Ga", 0.6377, 0.555, 0.0931], ["Si", 0.0588, 0.6172, 0.7829], ["Ga", 0.0884, 0.7657, 0.108], ["O", 0.4716, 0.9641, 0.4184], ["O", 0.3873, 0.3894, 0.9992]]}, "run_times": ["r²SCAN and HSE06 on the channel's crystal in our DFT code (8 atoms): 8 s on 16 vCPUs (Intel Xeon).", "melt, quench and vibrations of the glass with PET-MAD, 6 runs (125 atoms): 2,671 to 3,158 s each on 4 vCPUs (AMD EPYC).", "r²SCAN relaxation of the glass in our DFT code, 6 runs (125 atoms): 157 to 601 s each on 16 vCPUs (AMD EPYC, Intel Xeon).", "levels of the glass in our DFT code, once with HSE06 and twice with dielectric-dependent PBE0, 6 runs (125 atoms): 372 to 672 s each on 16 vCPUs (AMD EPYC).", "melt and quench of the insulator on the channel with PET-MAD, 10 runs (292 atoms): 791 to 5,777 s each on 16 vCPUs (AMD EPYC, Intel Xeon).", "r²SCAN relaxation of the stack in our DFT code, 10 runs (388 atoms): 163 to 509 s each on 16 vCPUs (AMD EPYC, Intel Xeon)."]}